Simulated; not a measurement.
{"formula": "Ag2AlCr2S6", "space_group": "C2/m", "property": "Bader charges", "method": {"name": "r²SCAN, with Bader's analysis of the density", "program": "our DFT code", "known_error": "In our tests on over 100 crystals, our DFT code's and VASP's mean charges of an element differed by 0.01 e in the median, and by about 0.3 e at most, in perchlorates, where our DFT code's match a calculation with all the electrons."}, "notes": ["A Bader charge is not an oxidation state: in a salt it's usually smaller, and in an alloy it also counts how the atoms share the space.", "Our own script averages the atoms' charges, and gives any maximum of the density on a bond between two like atoms of a non-metal or metalloid to those atoms.", "Electrons between the atoms, as in an electride, count as an atom's unless the density has a maximum there.", "The remaining notes are on the crystal's structure and ground state.", "r²SCAN can give a metal moments that are too large, or that the real one lacks, and can choose the wrong order."], "caution": "The crystal's structure or ground state is in some doubt; see the notes after the results.", "values": {"mean_charges_e": {"Ag": 0.4, "Al": 2.38, "Cr": 1.42, "S": -1.0}, "mean_basin_volumes_Å3": {"Ag": 27.0, "Al": 4.4, "Cr": 9.3, "S": 24.5}}, "structure": {"cell": {"a": 6.083, "b": 10.142, "c": 7.535, "beta": 105.76}, "sites": [["Ag", "4g", 0, 0.1671, 0], ["Al", "2c", 0, 0, 0.5], ["Cr", "4h", 0, 0.3496, 0.5], ["S", "4i", 0.3915, 0, 0.6934], ["S", "8j", 0.1083, 0.1694, 0.3251]], "relaxed_in": "r²SCAN", "starting_structure": "a calculated one from the Alexandria database"}, "ground_state": {"method": "r²SCAN", "program": "our DFT code", "energy_above_hull_meV_per_atom": 87, "magnetic_order": "antiferromagnetic", "kind_of_order_is_decided_in_this_method": false}, "notes_on_the_results": {"notes": ["The remaining notes are on the crystal's structure and ground state.", "The magnetic order is undecided, since the lowest states are too close to rank with confidence.", "The ground state's bands, in r²SCAN, touch or overlap only slightly, and that functional can close a real gap."]}, "run_times": {"this_property": ["Our DFT code, r²SCAN single point with Bader charges (22 atoms, 240 k-points, spin-polarised): 1.7 min on 16 vCPUs (AMD EPYC)."]}}